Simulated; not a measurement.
{"formula": "ZnSnGe2Cl8", "space_group": "P-1", "property": "refractive index and optical absorption", "method": {"name": "r²SCAN+rVV10 by independent particles, moved to HSE06's gap, without excitons, local fields, phonons or spin–orbit coupling", "program": "dft", "known_error": "In our tests on 54 crystals with direct gaps over 1.2 eV, it missed the refractive index measured below the gap by 3% on average, while Abbe numbers were about a quarter too high, and absorption near the edge was often only half the measured."}, "notes": ["Local fields would lower the index and the absorption most for light polarised perpendicular to its layers. In our tests on four layered semiconductors, that index less the one within the layers was 0.2 to 0.6 too high, so a large birefringence may be half the real one, and a small one many times too small or of the wrong sign.", "The onsets share the error of HSE06's gap. In our tests on 31 oxides and halides of Zn, Cd, Ga, In, Ge, Sn or Sb, HSE06's gap was nearly always narrower than the measured one, by 0.55 eV on average.", "The remaining notes are on the crystal's structure and ground state.", "The gap of a halide in r²SCAN+rVV10 is typically 25 to 35% too narrow, by our tests."], "caution": "The crystal's structure or ground state is in some doubt; see the notes after the results.", "structure": {"cell": {"a": 5.844, "b": 6.89, "c": 7.803, "alpha": 89.08, "beta": 95.66, "gamma": 86.58}, "sites": [["Zn", "1a", 0, 0, 0], ["Sn", "1b", 0, 0, 0.5], ["Ge", "2i", 0.4761, 0.4081, 0.77], ["Cl", "2i", 0.203, 0.8188, 0.8066], ["Cl", "2i", 0.1986, 0.3029, 0.9411], ["Cl", "2i", 0.2572, 0.3493, 0.5102], ["Cl", "2i", 0.3131, 0.9113, 0.2477]], "relaxed_in": "r²SCAN+rVV10", "starting_structure": "a calculated one from the Alexandria database"}, "values": {"refractive_index_at_long_wavelengths": 2.06, "electronic_permittivity": 4.22, "refractive_index_at_589_nm": 2.14, "refractive_index_at_589_nm_by_polarisation": {"at 43° from a": 2.09, "at 24° from b": 2.12, "at 32° from c": 2.19}, "birefringence_at_long_wavelengths": 0.09, "birefringence_at_589_nm": 0.099, "abbe_number": 18, "onset_of_direct_absorption_at_1_per_μm_eV": 4.02, "onset_above_band_gap_eV": 0.23, "onset_of_direct_absorption_at_10_per_μm_eV": 4.06, "direct_absorption_at_589_nm_per_μm": 0, "efficiency_of_an_ideal_solar_cell_0.5_μm_thick_by_direct_absorption_percent": 0.0}, "ground_state": {"method": "r²SCAN+rVV10", "program": "dft", "energy_above_hull_meV_per_atom": 72, "magnetic_order": "none"}, "notes_on_the_results": {"notes": ["Every transition is moved up by 0.61 eV, which makes the least direct gap 4.02 eV, as in HSE06. The band gap in HSE06 is 3.79 eV, and without phonons nothing is absorbed between the two.", "The transition across r²SCAN+rVV10's least direct gap, at Γ, is weak: its Kane energy 2|p|²/m is 0.99 eV, as a mean over polarisations. The first transition at that point whose mean Kane energy is 1 eV or more lies 1.18 eV higher. But absorption is strong just above that gap, so the transition across the least direct gap doesn't describe the edge.", "The polarisations' onsets lie close together: their spread, from where one reaches 1 per μm to where all do, is 0.02 eV.", "Up to 11 eV, the mean ε₂, smoothed by 0.1 eV, has a peak of 6.7 at 6.5 eV.", "The remaining notes are on the crystal's structure and ground state.", "The crystal's relaxation moved far from the starting structure."]}, "run_times": {"this_property": ["HSE06 single point with band energies (12 atoms, 24 k-points, bands at 9 k-points): 24 s on 16 vCPUs (Intel Xeon).", "r²SCAN+rVV10 single point with independent-particle optics (12 atoms, 60 k-points, 112 bands, k·p interpolation between the k-points): 40 s on 16 vCPUs (Intel Xeon).", "r²SCAN+rVV10 single point with independent-particle optics (12 atoms, 60 k-points, 1 k-point for the optics, 25 empty bands): 23 s on 16 vCPUs (Intel Xeon).", "Together these used 23 vCPU-minutes."]}}